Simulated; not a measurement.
{"formula": "La2Cu4Zn3Al", "space_group": "P-4m2", "property": "Bader charges", "method": {"name": "r²SCAN, with Bader's analysis of the density", "program": "our DFT code", "known_error": "In our tests on over 100 crystals, our DFT code's and VASP's mean charges of an element differed by 0.01 e in the median, and by about 0.3 e at most, in perchlorates, where our DFT code's match a calculation with all the electrons."}, "notes": ["Sites are numbered by element in the order of the structure's list, and are given only where an element's atoms differ by 0.05 e or more.", "A Bader charge is not an oxidation state: in a salt it's usually smaller, and in an alloy it also counts how the atoms share the space.", "Our own script averages the atoms' charges, and gives any maximum of the density on a bond between two like atoms of a non-metal or metalloid to those atoms.", "Electrons between the atoms, as in an electride, count as an atom's unless the density has a maximum there."], "structure": {"cell": {"a": 4.367, "c": 9.57}, "sites": [["La", "2g", 0, 0.5, 0.2416], ["Cu", "1a", 0, 0, 0], ["Cu", "1b", 0.5, 0.5, 0], ["Cu", "2g", 0, 0.5, 0.627], ["Zn", "1c", 0.5, 0.5, 0.5], ["Zn", "2g", 0, 0.5, 0.8819], ["Al", "1d", 0, 0, 0.5]], "relaxed_in": "r²SCAN", "starting_structure": "a calculated one from the Alexandria database"}, "values": {"mean_charges_e": {"La": 1.49, "Cu": -0.8, "Zn": -0.22, "Al": 0.87}, "charges_of_unlike_sites_e": {"Cu1": -0.44, "Cu2": -0.47, "Cu3": -1.14, "Zn1": -0.17, "Zn2": -0.24}, "mean_basin_volumes_Å3": {"La": 22.4, "Cu": 18.6, "Zn": 16.8, "Al": 13.2}}, "ground_state": {"method": "r²SCAN", "program": "our DFT code", "energy_above_hull_meV_per_atom": 53, "magnetic_order": "none"}, "run_times": {"this_property": ["Our DFT code, r²SCAN single point with Bader charges (10 atoms, 486 k-points): 53 s on 4 vCPUs (AMD EPYC)."]}}